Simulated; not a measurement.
{"formula": "LaTiAsO2", "space_group": "Cmcm", "property": "Seebeck coefficient against doping and temperature", "of": {"carriers": "electrons"}, "method": {"name": "Boltzmann equation at a constant relaxation time, on HSE06's bands with spin–orbit coupling, as our own script fitted them to its levels and r²SCAN's", "program": "The DFT code and BoltzTraP2 26.3.1", "known_error": "In our tests on five undoped semimetals at 300 K, it had the wrong sign in two, and missed the measured coefficients by 8 to 79 μV/K, while it gave another, Fe₂VAl, a false gap of about 1 eV. In later tests with the DFT code on ScAs and WSi₂, whose bands overlap by over 1 eV, it had the right signs, and missed their small coefficients by up to 7 μV/K. In our tests on 16 doped crystals with gaps under 1 eV in r²SCAN, it missed 66 measured coefficients by 20 μV/K in the median, and nine in ten by under 70."}, "notes": ["BoltzTraP2 interpolated the bands from 494 k-points that symmetry leaves distinct, and misses further points near the edges by about 2 meV.", "Each mass is that of one parabolic band with as many electrons and the same conductivity or Seebeck coefficient. Those are of the electrons alone, and count the undoped crystal's own among them.", "While one sign of carrier conducts, the coefficient depends on how the relaxation time changes with energy, and not on its length. The second set of values has scattering in proportion to the density of states, which in doped crystals missed measurements by more, nearly always falling short, and sometimes had the wrong sign.", "The highest power factor is sought among the dopings of 10¹⁷ to 10²¹ per cm³ that give the coefficient the carriers' own sign, and leave the Fermi level within 0.5 eV of the gap.", "Doping only moves the Fermi level in the static crystal's bands, which is crude at 10²¹ per cm³. Phonon drag and polarons are left out, and whether the crystal can be so doped or so heated isn't calculated."], "caution": "Some of these results are doubtful; see the notes after them.", "values": {"net_doping_per_cm3": [1e+18, 1e+19, 1e+20, 1e+21], "seebeck_coefficient_microvolt_per_K": {"300 K": [-95, -156, -68, -15], "600 K": [-30, -100, -126, -38], "900 K": [-9, -37, -141, -59]}, "seebeck_coefficient_with_scattering_by_density_of_states_microvolt_per_K": {"300 K": [-53, -85, 8, -16], "600 K": [23, -12, -20, -23], "900 K": [48, 39, -13, -23]}, "seebeck_coefficient_by_axis_microvolt_per_K": {"a": {"300 K": [-175, -158, -78, -19], "600 K": [-106, -160, -146, -45], "900 K": [-79, -108, -175, -66]}, "b": {"300 K": [83, -115, -79, 10], "600 K": [65, 8, -131, -6], "900 K": [29, 12, -113, -26]}, "c": {"300 K": [-54, -154, -61, -9], "600 K": [6, -66, -112, -29], "900 K": [28, 3, -112, -49]}}, "conductivity_over_relaxation_time_1e18_per_ohm_m_s": {"300 K": [1.4, 3.6, 22, 73], "600 K": [4.8, 5.3, 18, 72], "900 K": [9.3, 9.4, 16, 71]}, "conductivity_over_relaxation_time_by_axis_1e18_per_ohm_m_s": {"a": {"300 K": [1.4, 4.5, 27, 130], "600 K": [4.7, 5.8, 24, 130], "900 K": [9.6, 10, 22, 120]}, "b": {"300 K": [0.039, 0.056, 0.29, 1.2], "600 K": [0.13, 0.12, 0.27, 1.1], "900 K": [0.21, 0.21, 0.27, 1.0]}, "c": {"300 K": [2.6, 6.3, 39, 90], "600 K": [9.4, 9.9, 31, 91], "900 K": [18, 18, 27, 90]}}, "undoped_seebeck_coefficient_microvolt_per_K": {"300 K": -50, "600 K": -21, "900 K": -5}, "undoped_seebeck_coefficient_with_scattering_by_density_of_states_microvolt_per_K": {"300 K": -23, "600 K": 27, "900 K": 49}, "undoped_seebeck_coefficient_by_axis_microvolt_per_K": {"a": {"300 K": -150, "600 K": -97, "900 K": -75}, "b": {"300 K": 119, "600 K": 70, "900 K": 31}, "c": {"300 K": -5, "600 K": 14, "900 K": 31}}, "undoped_conductivity_over_relaxation_time_1e18_per_ohm_m_s": {"300 K": 1.3, "600 K": 4.7, "900 K": 9.3}, "undoped_conductivity_over_relaxation_time_by_axis_1e18_per_ohm_m_s": {"a": {"300 K": 1.2, "600 K": 4.6, "900 K": 9.6}, "b": {"300 K": 0.043, "600 K": 0.13, "900 K": 0.22}, "c": {"300 K": 2.6, "600 K": 9.4, "900 K": 18}}, "undoped_carriers_of_each_sign_per_cm3": {"300 K": 2e+18, "600 K": 9.6e+18, "900 K": 2.4e+19}, "fermi_level_above_the_conduction_band_bottom_eV": {"300 K": [-0.01, 0.03, 0.16, 0.39], "600 K": [-0.03, 0.0, 0.13, 0.39], "900 K": [-0.05, -0.03, 0.08, 0.38]}, "conductivity_mass_in_electron_masses": {"300 K": [0.075, 0.082, 0.13, 0.39], "600 K": [0.11, 0.12, 0.16, 0.39], "900 K": [0.17, 0.17, 0.2, 0.4]}, "seebeck_mass_in_electron_masses": {"300 K": [0.32, 0.34, 0.5, 0.49], "600 K": [0.44, 0.45, 0.55, 0.63], "900 K": [0.54, 0.55, 0.59, 0.67]}, "highest_power_factor_over_relaxation_time_1e10_W_per_m_K2_s": {"300 K": 11, "600 K": 30, "900 K": 43}, "doping_at_that_power_factor_per_cm3": {"300 K": 3e+19, "600 K": 1e+20, "900 K": 3e+20}, "seebeck_coefficient_at_that_power_factor_microvolt_per_K": {"300 K": -103, "600 K": -116, "900 K": -119}, "gap_of_these_bands_eV": 0.04}, "structure": {"cell": {"a": 3.796, "b": 11.726, "c": 7.131}, "sites": [["La", "4c", 0, 0.2733, 0.25], ["Ti", "4a", 0, 0, 0], ["As", "4c", 0, 0.5441, 0.25], ["O", "8f", 0, 0.1583, 0.5503]], "relaxed_in": "r²SCAN", "starting_structure": "a guess, made by putting other elements into another crystal's structure, and relaxing or resizing it with learned potentials"}, "ground_state": {"method": "r²SCAN", "program": "dft", "energy_above_hull_meV_per_atom": 0, "magnetic_order": "none"}, "notes_on_the_results": {"notes": ["The bands are r²SCAN's, corrected by a fit to HSE06's own levels at 54 k-points. Near the edges the fit misses a point that is left out of it by about 11 meV, on average.", "The bands have a gap of 0.04 eV, against an overlap of 0.09 eV in r²SCAN with spin–orbit coupling. A narrow gap or an overlap can change much with the method, and these results with it. HSE06 was made self-consistent on a thin k-mesh, which can widen a narrow gap by about 0.05 eV. HSE06 places f bands only roughly, so these results would be unreliable if the narrow f bands of La lay near a band edge, which this calculation doesn't tell.", "Within 0.3 eV of their bottom, the conduction bands have minima at a point near k = (0.05, 0.99, 0) (2 valleys) and at a point near k = (0, 1, 0.2) (2 valleys, 0.18 eV higher). Here k is in the reciprocal axes of the conventional cell. Valleys with a barrier of under 15 meV between them count as one.", "If the real crystal has a gap, even HSE06 may leave it too narrow or closed, since the structure was relaxed without one, which can move the bonds that set it.", "The undoped crystal's own electrons and holes change the coefficient by 10 μV/K or more up to 10¹⁹ per cm³ at 300 K, up to 10¹⁹ at 600 K and up to 10²⁰ at 900 K, and the second set's often at heavier doping and lower temperature too. Those values hang on the gap, and on giving electrons and holes the same relaxation time.", "The undoped values hang on the gap, and the coefficient above all on the assumption that electrons and holes have the same relaxation time. At 600 and 900 K the two sets disagree even in its sign, so the bands alone don't settle it.", "The values without an axis are for grains of all orientations side by side. It can conduct under 5% as well along b as it does at best, so the coefficient there is of little use, and a few carriers of the other sign can set it.", "The remaining notes are on the crystal's structure and ground state.", "The ground state's bands, in r²SCAN, touch or overlap only slightly, and that functional can close a real gap."]}, "run_times": {"this_property": ["r²SCAN+SOC single point with band energies, 8 runs (10 atoms, 324 k-points): from 12 s (bands at 12 k-points) to 37 s (bands at 126 k-points) on 16 vCPUs (AMD EPYC), summing to 3.2 min.", "Gaussian-process model of a hybrid's correction to the bands, 4 runs: 1 s each on 4 vCPUs (Intel Xeon), summing to 4 s.", "HSE06+SOC single point with band energies, 3 runs (10 atoms, 36 k-points, light settings): from 80 s to 83 s (both of those: bands at 12 k-points) on 16 vCPUs (AMD EPYC), summing to 4.1 min.", "BoltzTraP2, band interpolation and Boltzmann transport (10 atoms, 5 bands, 494 irreducible k-points): 17 s on 4 vCPUs (Intel Xeon).", "BoltzTraP2, band interpolation and search for valleys (10 atoms, 5 bands, 494 irreducible k-points): 16 s on 4 vCPUs (Intel Xeon).", "Together these used 2.0 vCPU-hours."]}}